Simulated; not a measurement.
{"formula": "Ca2SnS3", "space_group": "P-3m1", "property": "spin–orbit splittings at the band edges", "method": {"name": "r²SCAN with spin–orbit coupling", "program": "dft", "known_error": "In our tests on 11 semiconductors with no atom heavier than tellurium, r²SCAN's split-off energies were typically 5% under the measured ones (in Carrier and Wei, arXiv:cond-mat/0403409), while its gaps are usually too narrow, and its spin splittings have had only one test against measurement (Sakano et al., arXiv:1205.3005)."}, "notes": ["The bands, and so the gap, were made self-consistent with spin–orbit coupling, with no atom moved.", "The crystal has an inversion, which with time reversal keeps every level twofold, so no band's spins are split.", "The remaining notes are on the crystal's structure and ground state.", "The gap in r²SCAN is typically 20 to 30% too narrow, by our tests."], "values": {"r²SCAN_gap_without_the_coupling_eV": 1.98, "r²SCAN_gap_with_the_coupling_eV": 1.94, "valence_top_at": "A", "conduction_bottom_at": "A", "valence_spin_splitting_meV": 0, "valence_spin_splitting_coefficient_α_eV_Å": 0, "conduction_spin_splitting_meV": 0, "conduction_spin_splitting_coefficient_α_eV_Å": 0}, "structure": {"cell": {"a": 4.057, "c": 10.046}, "sites": [["Ca", "2d", "1/3", "2/3", 0.3372], ["Sn", "1a", 0, 0, 0], ["S", "1b", 0, 0, 0.5], ["S", "2d", "1/3", "2/3", 0.8244]], "relaxed_in": "r²SCAN", "starting_structure": "a calculated one from the Open Quantum Materials Database"}, "ground_state": {"method": "r²SCAN", "program": "dft", "energy_above_hull_meV_per_atom": 63, "magnetic_order": "none"}, "notes_on_the_results": {"notes": ["Without the coupling, neither edge is a threefold level that lies clear of the other bands, so no split-off energy is given.", "The remaining notes are on the crystal's structure and ground state.", "Another structure of this formula, one from Alexandria in space group Immm, lies 9 meV per atom below the crystal."]}, "run_times": {"this_property": ["r²SCAN+SOC single point with band energies (6 atoms, 72 k-points, with a search for the band edges over many further k-points): 6 s on 16 vCPUs (AMD EPYC)."]}}